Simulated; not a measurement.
{"formula": "Ga2Te3", "space_group": "Cc", "property": "electric field gradients and quadrupole couplings", "method": {"name": "r²SCAN+rVV10", "program": "dft", "known_error": "In our tests on 74 crystals, 83 quadrupole couplings of various elements lay typically 10% from the measured ones, and within 25% four times in five, though small ones can be far off."}, "notes": ["The gradients are for atoms at rest. Vzz is the tensor's principal value of largest size. A coupling is the size of eQVzz/h, for the isotope's tabulated quadrupole moment Q (Stone, IAEA, INDC(NDS)-0833, 2021). A site's number counts its element's sites in the structure's order.", "Spin–orbit coupling is left out, which can move the gradients at and beside Te. In our tests it moved some heavy elements' by next to nothing, and Bi's in Bi₂Se₃ by over half.", "The remaining notes are on the crystal's structure and ground state.", "Without spin–orbit coupling, a narrow gap in r²SCAN+rVV10 of a compound of Sb, Te, Hg or Tl can be too wide as well as too narrow.", "With spin–orbit coupling a gap in r²SCAN+rVV10 is usually too narrow, so it needn't be nearer the real one than the gap without."], "structure": {"cell": {"a": 7.231, "b": 12.634, "c": 7.21, "beta": 108.83}, "sites": [["Ga", "4a", 0, 0.0866, 0], ["Ga", "4a", 0.0283, 0.2497, 0.5032], ["Te", "4a", 0.1275, 0.4176, 0.3581], ["Te", "4a", 0.1384, 0.2637, 0.8915], ["Te", "4a", 0.1697, 0.0772, 0.3873]], "relaxed_in": "r²SCAN+rVV10", "starting_structure": "a calculated one from the Materials Project"}, "values": {"sites": {"Ga1": {"Vzz_1e21_V_per_m2": -4.37, "asymmetry": 0.19, "Vzz_axis": "towards a neighbouring Te", "isotope": "69Ga", "quadrupole_coupling_size_MHz": 18.1, "highest_NQR_line_MHz": 9.09}, "Ga2": {"Vzz_1e21_V_per_m2": -3.78, "asymmetry": 0.43, "Vzz_axis": "towards a neighbouring Te", "isotope": "69Ga", "quadrupole_coupling_size_MHz": 15.6, "highest_NQR_line_MHz": 8.05}, "Te1": {"Vzz_1e21_V_per_m2": -50.4, "asymmetry": 0.46}, "Te2": {"Vzz_1e21_V_per_m2": -27.6, "asymmetry": 0.06}, "Te3": {"Vzz_1e21_V_per_m2": -25.9, "asymmetry": 0.06}}}, "ground_state": {"method": "r²SCAN+rVV10", "program": "dft", "energy_above_hull_meV_per_atom": 0, "magnetic_order": "none"}, "notes_on_the_results": {"notes": ["By Löwdin's projections, Ga1's p orbital along the axis of Vzz holds 0.67 electrons, and the two across it 0.62 each on average; Ga2's p orbital along the axis of Vzz holds 0.66 electrons, and the two across it 0.63 each on average. These counts move charge from anions to cations, so they compare only between sites with like neighbours, and to about 0.03 electron. In our tests an imbalance of under 0.2 electron followed the gradient poorly."]}, "run_times": {"this_property": ["r²SCAN+rVV10 single point with electric field gradients (10 atoms, 5×5×5 k-mesh): 9 s on 16 vCPUs (AMD EPYC).", "r²SCAN+rVV10 single point (10 atoms, 5×5×5 k-mesh): 16 s on 16 vCPUs (AMD EPYC).", "Together these used 6.7 vCPU-minutes."]}}